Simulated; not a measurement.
{"formula": "Mn3PtO8", "space_group": "R-3m", "property": "magnetocrystalline anisotropy and orbital moments", "method": {"name": "r²SCAN with spin–orbit coupling, in the projected form, by second variation, without the spins' canting", "program": "dft", "known_error": "On insulators with first-row d³ or high-spin d⁵ ions in our tests, it missed the measured anisotropy by up to 0.35 meV per magnetic atom. On eight of those in the DFT code, second variation missed by up to 0.13 meV, which was half of that crystal's measured value, and gave the wrong sign for one with a tiny anisotropy. r²SCAN has no unique form for spins that can tilt. On 60 random magnets with small cells, in the DFT code but with older PAW data and coarser k-meshes, the spin–orbit part in its multicollinear form, which we trust less, differed from the projected form's by a median of 21%, and had the other sign for 6."}, "notes": ["These values belong to the calculated collinear order, which may well not be the real one, and another order would have others.", "With so heavy an element, second variation can be a third off a self-consistent result.", "The anisotropy is for 0 K, and includes the dipolar energy. We haven't tested the orbital moments against measurements.", "The remaining notes are on the crystal's structure and ground state.", "In our tests on oxides, the gap in r²SCAN with a U missed measured ones by 0.5 eV on average, and was about as often too wide as too narrow.", "With spin–orbit coupling a gap in r²SCAN+U+rVV10 is usually too narrow, so it needn't be nearer the real one than the gap without.", "r²SCAN+U+rVV10 can choose the wrong magnetic order, or give one to a crystal that really has none."], "caution": "Some of these results are doubtful; see the notes after them.", "values": {"anisotropy_constant_MJ_per_m3": 0.14, "anisotropy_energy_meV_per_magnetic_atom": 0.037, "easy_axis": "c", "direction_is_clear_of_the_known_error": false, "spin_magnetisation_T": 0.81, "orbital_moments_μB": {"spins along c": {"Mn": -0.017, "Pt": 0.021}, "spins along a": {"Mn": -0.009, "Pt": 0.0}}}, "structure": {"cell": {"a": 5.857, "c": 13.121}, "sites": [["Mn", "9d", 0.5, 0, 0.5], ["Pt", "3b", 0, 0, 0.5], ["O", "6c", 0, 0, 0.2385], ["O", "18h", 0.1597, 0.8403, 0.0939]], "relaxed_in": "r²SCAN+U+rVV10 (U = 1.7 eV on Mn)", "starting_structure": "a calculated one from the Alexandria database"}, "ground_state": {"method": "r²SCAN+U+rVV10", "program": "dft", "energy_above_hull_meV_per_atom": 98, "magnetic_order": "ferromagnetic", "kind_of_order_is_decided_in_this_method": false}, "notes_on_the_results": {"notes": ["Spin–orbit coupling is added to the collinear state by second variation. In r²SCAN the spin moments within atomic spheres are Mn 2.62 μB. This calculation leaves out the U, so its moments and gap differ from the ground state's. Without spin–orbit coupling, and on a rough k-mesh, the gap is about 1.7 eV.", "The easy axis comes out as c. Spins at right angles to it, along a, cost 0.0371 meV per magnetic atom more, so K = 0.137 MJ/m³, to within about 0.001 from the k-points and their smearing. K is less than semilocal functionals usually miss by in an insulator, so which direction is easier isn't settled.", "In meV per magnetic atom, the energy along a less that along c is made of +0.079 from spin–orbit coupling in second variation and −0.042 from the dipolar fields between the atoms (without a sample's shape). Half the change in each element's spin–orbit energy is Mn +0.183, Pt −0.115, O +0.001. That splits what two elements cause together equally between them, and would add up to the first part if second order were exact.", "Orbital moments are means over a site's atoms, projected on orthogonalised (Löwdin) atomic orbitals, in second variation, and positive where parallel to the atom's spin.", "The anisotropy field 2|K|/M would be 0.43 T and the hardness 0.51, but no field, magnetic hardness or energy product is given as a value, since K's sign isn't settled.", "The dipolar part is summed over the spin density of the run without spin–orbit coupling. It leaves out each atom's field on itself, taking an atom to be all the points that lie nearest to it. With touching spheres as the atoms, it would be −0.033 meV per magnetic atom, in place of −0.042.", "In its projected form, r²SCAN sees the spin density only along the direction that is being tested, so a tilt of the spins away from that direction has no exchange field. Symmetry lets the spins cant when they lie along some of these directions. The projected form leaves out the energy of that canting, which can exceed the whole anisotropy, and reverse its sign. Second variation in the multicollinear form, which includes canting but can also give an ion a false anisotropy, above all one of spin ½, would make the whole energy along a less that along c −0.0183 meV per magnetic atom, in place of +0.0371, and a the easiest direction.", "The finest k-mesh has 512 points, with a smearing of 0.05 eV. The directions are compared by their free energies at that smearing. The PAW data and the cutoff, of 627 eV, are the defaults of the DFT code.", "The remaining notes are on the crystal's structure and ground state.", "The magnetic order is undecided, since the lowest states are too close to rank with confidence.", "The gap depends on the order: in r²SCAN+U+rVV10 and on the same k-points, another state, with opposed spins and no net moment, has a gap that is 0.33 eV wider."]}, "run_times": {"this_property": ["r²SCAN single point (12 atoms, 4×4×4 k-mesh, spin-polarised): 16 s on 4 vCPUs (Intel Xeon).", "NumPy and SciPy, dipolar sum over the spin density: 11 s on 4 vCPUs (Intel Xeon).", "r²SCAN single point with force-theorem magnetic anisotropy, continued from the converged state, 2 runs (12 atoms, 4×4×4 k-mesh, 8×8×8 k-mesh for the non-self-consistent bands, spin-polarised): 1.9 to 2.4 min each on 4 vCPUs (Intel Xeon).", "Together these used 19 vCPU-minutes."]}}